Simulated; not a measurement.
{"formula": "PaMo4O12", "space_group": "I4/mmm", "property": "relaxed structure and formation energy", "method": {"name": "r²SCAN+U (U = 2.7 eV on Mo)", "program": "dft", "known_error": "On oxides and halides with a U in our tests, it missed measured formation enthalpies by 0.03 eV per atom and volumes by 1% on average."}, "notes": ["A learned potential took the relaxation's first steps, and DFT finished it. No distortion of lower symmetry was looked for, except any that an order of spins or orbitals brings, so the crystal may be unstable against one.", "The values with spin–orbit coupling rest on a further run, with no atom moved and the spins started along c. All the others leave it out. With Pa to Cm we haven't tested the coupling's effect on the formation energy against measurement, and it can differ much between functionals and between programs.", "The hull is built from a list of measured and predicted phases of these elements, in the same method. Most of those were relaxed by a learned potential and then loosely by DFT, which in a few left the potential's cell as it was.", "The energies of the metals with a U, and of O₂, F₂ and Cl₂, each have a shift that is fitted to measured formation enthalpies.", "The states at the Fermi level are averaged over about 0.1 eV.", "A label such as O1 counts that element's sites, in the structure's order.", "The formation energy is relative to tetragonal Pa, Mo's fitted energy and O₂'s fitted energy.", "Our list of phases has no other structure of this formula, so none was compared.", "Few compounds of Pa have been made, so a missing competing phase is likelier than usual.", "Protactinium has no stable isotope, so this crystal is radioactive.", "r²SCAN+U can choose the wrong magnetic order, or give one to a crystal that really has none."], "caution": "Some of these results are doubtful; see the notes after them.", "structure": {"cell": {"a": 7.816, "c": 7.384}, "sites": [["Pa", "2a", 0, 0, 0], ["Mo", "8f", 0.25, 0.25, 0.25], ["O", "8h", 0.2915, 0.2915, 0], ["O", "16n", 0, 0.2343, 0.1884]], "relaxed_in": "r²SCAN+U (U = 2.7 eV on Mo)", "before_relaxation": {"source": "a calculated one from the Alexandria database", "space_group": "I4/mmm", "cell": {"a": 7.948, "c": 7.471}, "sites": [["Pa", "2a", 0, 0, 0], ["Mo", "8f", 0.25, 0.25, 0.25], ["O", "8h", 0.2943, 0.2943, 0], ["O", "16n", 0, 0.2325, 0.1853]]}}, "values": {"formation_energy_eV_per_atom": -2.288, "energy_above_hull_meV_per_atom": 120, "band_gap_eV": 0.0, "states_at_fermi_level_per_eV_per_atom": 0.21, "unenhanced_sommerfeld_coefficient_mJ_per_K2_per_mol_of_atoms": 0.49, "density_g_per_cm3": 5.94, "volume_Å3_per_atom": 13.27, "magnetic_order": "ferromagnetic", "kind_of_order_is_decided_in_this_method": false, "net_moment_μB_per_formula_unit": 5.0, "formation_energy_with_spin_orbit_eV_per_atom": -2.293, "band_gap_with_spin_orbit_eV": 0.0, "states_at_fermi_level_with_spin_orbit_per_eV_per_atom": 0.21, "dimensions_of_bonding": 3, "is_polar": false, "nearest_neighbours_Å": {"Mo–O": 1.9, "Pa–O": 2.3}, "neighbours": {"Pa": "8 O at 2.30 Å [PaO₈ cube]", "Mo": "6 O (2 at 1.90 and 4 at 2.01 Å) [MoO₆ octahedron, angles 80 to 100°]", "O1": "2 Mo at 1.90 Å (152° apart)", "O2": "2 Mo at 2.01 Å (153° apart) and 1 Pa at 2.30 Å"}, "shortest_distances_of_other_pairs_Å": {"Pa–Mo": 3.32, "Mo–Mo": 3.69}, "lowest_mixture_of_other_formulas": [{"formula": "PaMo5O16", "space_group": "P2", "share_of_atoms": 0.431, "formation_energy_eV_per_atom": -2.281, "structure_is_by_analogy": true}, {"formula": "MoO2", "space_group": "P4_2/mnm", "share_of_atoms": 0.294, "formation_energy_eV_per_atom": -2.052, "structure_is_from": "the Materials Project"}, {"formula": "PaMoO5", "space_group": "Pcca", "share_of_atoms": 0.275, "formation_energy_eV_per_atom": -2.989, "structure_is_by_analogy": true}], "energy_above_that_mixture_meV_per_atom": 120}, "notes_on_the_results": {"notes": ["Through its 8 O, Pa shares edges with 8 Mo. Through its 6 O, Mo shares edges with 2 Pa, and corners with 6 Mo (Mo–O–Mo 152 to 153°).", "The relaxed crystal is itself among the listed phases, one from Alexandria.", "The magnetic order is undecided, since the lowest states are too close to rank with confidence.", "Occupations of the d shells' natural orbitals, out of 1 for each spin, with U = 2.7 eV on Mo: Mo, majority 0.90, 0.56, 0.49, 0.38, 0.36 and minority 0.35, 0.33, 0.24, 0.22, 0.17.", "The electrons with a U may settle in several states, and this is the lowest that a search found in this cell.", "The crystal comes out as a metal with its U, which suits insulators: a U favours moments, and an order of charges or orbitals that would open a gap can be missed."]}, "run_times": {"relaxation_and_ground_state": ["The learned potential PET-MAD, first guess at the structure, which DFT may not use (17 atoms): 10 s on 4 vCPUs (Intel Xeon).", "r²SCAN+U single point, 19 runs (17 atoms): from 10 s (3×3×3 k-mesh, spin-polarised, light settings) to 2.3 min (8×8×8 k-mesh, spin-polarised) on 4 vCPUs, summing to 12 min.", "r²SCAN+U single point, 7 runs (spin-polarised): from 9 s (34 atoms, 54 k-points, light settings) to 2.5 min (34 atoms, 256 k-points) on 16 vCPUs, summing to 6.9 min.", "r²SCAN+U single point (17 atoms, 8×8×8 k-mesh, spin-polarised): 18 s on one H100 GPU.", "r²SCAN+U search for the lowest filling of the orbitals, 2 runs (17 atoms, 16 k-points, spin-polarised, light settings): 10 s to 2.3 min each on 4 vCPUs.", "r²SCAN+U relaxation (17 atoms, 192 k-points, spin-polarised, 7 steps): 5.3 min on 4 vCPUs (Intel Xeon 6975P-C).", "r²SCAN+U relaxation, 3 runs (spin-polarised): from 76 s (17 atoms, 192 k-points, 6 steps) to 14 min (34 atoms, 96 k-points, 8 steps) on 16 vCPUs, summing to 18 min.", "r²SCAN+U single point with band energies (17 atoms, 8×8×8 k-mesh, bands at 94 k-points, spin-polarised): 29 s on 16 vCPUs (AMD EPYC).", "r²SCAN+U single point with band energies (17 atoms, 8×8×8 k-mesh, bands at 12 k-points, spin-polarised): 6.9 min on 4 vCPUs (AMD EPYC 7R43).", "r²SCAN+U single point with density of states (17 atoms, 5×5×5 k-mesh, 10×10×10 k-mesh for the density of states, spin-polarised): 27 s on 16 vCPUs (Intel Xeon 6975P-C).", "r²SCAN+U+SOC single point with density of states (17 atoms, 5×5×5 k-mesh, 10×10×10 k-mesh for the density of states): 2.5 min on 16 vCPUs (Intel Xeon Platinum 8488C).", "Together these used 9.4 vCPU-hours and 18 s of an H100."]}}